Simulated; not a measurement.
{"formula": "CaScPt2", "space_group": "P4/mmm", "property": "relaxed structure and formation energy", "method": {"name": "r²SCAN", "program": "our DFT code", "known_error": "On alloys and other crystals with few anions or none in our tests, it missed measured formation enthalpies by 0.05 eV per atom and volumes by 1.5% on average. Its competing phases and elements may have used one too. Put on one zero, their energies agreed within 0.13 meV per atom in nine of ten, but about one magnetic run in fifty ended in another state."}, "notes": ["A learned potential took the relaxation's first steps, and DFT finished it. No distortion of lower symmetry was looked for, except any that an order of spins or orbitals brings, so the crystal may be unstable against one.", "The values with spin–orbit coupling rest on a further run, with no atom moved. All the others leave it out. In our tests on six compounds, our DFT code and VASP differed by 0.01 eV per atom on average in the coupling's effect on the formation energy.", "The hull is built from a list of measured and predicted phases of these elements, in the same method. Most of those were relaxed by a learned potential and then loosely by DFT, which in a few left the potential's cell as it was.", "In our tests the cohesive energies of 22 transition metals missed by 0.4 eV per atom on average, and a compound carries its elements' errors in proportion.", "The states at the Fermi level are averaged over about 0.1 eV.", "The formation energy is relative to fcc Ca, hcp Sc (ferromagnetic in r²SCAN, unlike the real metal; the moments lower that metal by about 40 meV per Sc atom) and fcc Pt."], "values": {"formation_energy_eV_per_atom": -1.156, "energy_above_hull_meV_per_atom": 0, "cohesive_energy_eV_per_atom": 5.52, "band_gap_eV": 0.0, "states_at_fermi_level_per_eV_per_atom": 0.44, "unenhanced_sommerfeld_coefficient_mJ_per_K2_per_mol_of_atoms": 1.04, "density_g_per_cm3": 10.22, "volume_Å3_per_atom": 19.31, "magnetic_order": "none", "formation_energy_with_spin_orbit_eV_per_atom": -1.113, "band_gap_with_spin_orbit_eV": 0.0, "states_at_fermi_level_with_spin_orbit_per_eV_per_atom": 0.46, "dimensions_of_bonding": 3, "is_polar": false, "nearest_neighbours_Å": {"Sc–Pt": 2.79, "Ca–Pt": 3.08}, "neighbours": {"Ca": "8 Pt at 3.08 Å, 4 Ca at 3.33 Å and 2 Sc at 3.49 Å", "Sc": "8 Pt at 2.79 Å, 4 Sc at 3.33 Å and 2 Ca at 3.49 Å", "Pt": "4 Sc at 2.79 Å, 5 Pt (1 at 3.02 and 4 at 3.33 Å) and 4 Ca at 3.08 Å"}, "lowest_mixture_of_other_formulas": [{"formula": "CaSc2Pt3", "space_group": "P4/mmm", "share_of_atoms": 0.75, "formation_energy_eV_per_atom": -1.217, "structure_is_from": "Alexandria"}, {"formula": "CaPt", "space_group": "P6_3/mmc", "share_of_atoms": 0.25, "formation_energy_eV_per_atom": -0.971, "structure_is_by_analogy": true}], "energy_above_that_mixture_meV_per_atom": -1}, "structure": {"cell": {"a": 3.325, "c": 6.985}, "sites": [["Ca", "1a", 0, 0, 0], ["Sc", "1b", 0, 0, 0.5], ["Pt", "2h", 0.5, 0.5, 0.284]], "relaxed_in": "r²SCAN", "before_relaxation": {"source": "a calculated one from the Alexandria database", "space_group": "P4/mmm", "cell": {"a": 3.355, "c": 6.957}, "sites": [["Ca", "1a", 0, 0, 0], ["Sc", "1b", 0, 0, 0.5], ["Pt", "2h", 0.5, 0.5, 0.2825]]}}, "notes_on_the_results": {"notes": ["Learned potentials relaxed some other structures of this formula and put them higher, and DFT didn't calculate them. The nearest is in space group Fm-3m, and is estimated to lie about 95 meV per atom higher.", "The relaxed crystal is itself among the listed phases, one from Alexandria.", "No lower state came from starting with parallel or opposed spins."]}, "run_times": {"relaxation_and_ground_state": ["The learned potential PET-MAD, first guess at the structure, which DFT may not use (4 atoms): 11 s on 4 vCPUs (AMD EPYC).", "Our DFT code, r²SCAN single point, 11 runs: from 5 s (4 atoms, 486 k-points, light settings) to 21 s (8 atoms, 216 k-points, spin-polarised, light settings) on 4 vCPUs (AMD EPYC), summing to 1.9 min.", "Our DFT code, r²SCAN relaxation (4 atoms, 486 k-points, 4 steps): 11 s on 4 vCPUs (AMD EPYC).", "Our DFT code, r²SCAN relaxation (4 atoms, 2,700 k-points, 5 steps): 14 s on 16 vCPUs (AMD EPYC).", "Our DFT code, r²SCAN single point with band energies (4 atoms, 576 k-points, bands at 270 k-points): 14 s on 4 vCPUs (AMD EPYC).", "Our DFT code, r²SCAN single point with density of states (4 atoms, 1,728 k-points): 13 s on 4 vCPUs (AMD EPYC).", "Our DFT code, r²SCAN+SOC single point with density of states (4 atoms, 1,728 k-points): 15 s on 16 vCPUs (AMD EPYC).", "Together these used 18 vCPU-minutes."]}}